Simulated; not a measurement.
{"formula": "HgCd3S4", "space_group": "P-43m", "property": "point defect", "of": {"defect": "S vacancy"}, "method": {"name": "DD-RSH-CAM supercell at one k-point, with the atoms held where r²SCAN+rVV10 left them after a search in PBEsol, and corrected for its size", "program": "VASP 6.6.1, with our DFT code for the band gap and the permittivities, and pydefect 0.10.1 for the correction", "known_error": "Seven anion vacancies' levels were 0.2 eV from measured ones on average."}, "notes": ["Charges from +2 to −2 were calculated, in a supercell of 48 atoms whose images lie 10.2 Å apart. There, at one mean-value k-point, away from Γ, VASP relaxed 14 defect structures with PBEsol, and then, with r²SCAN+rVV10, the best at each charge that the defect held. A relaxation stops, often at its first step in the second functional, once it is predicted to gain under 4 meV more in the first or 8 meV in the second, and that gain is counted. One that runs out of steps may have up to 50 meV left. The size correction (after Kumagai and Oba) uses a static permittivity of 11.4.", "Only the nearest neighbours are listed, so longer bonds may be left out.", "The remaining notes are on the crystal's structure and ground state.", "Without spin–orbit coupling, a narrow gap in r²SCAN+rVV10 of a compound of Sb, Te, Hg or Tl can be too wide as well as too narrow."], "values": {"host_band_gap_eV": 2.11, "stable_charges": [2, 0], "transition_levels": [{"charges": "+2/0", "above_valence_band_eV": 1.45, "below_conduction_band_eV": 0.66}]}, "structure": {"cell": {"a": 5.861}, "sites": [["Hg", "1a", 0, 0, 0], ["Cd", "3c", 0, 0.5, 0.5], ["S", "4e", 0.2518, 0.2518, 0.2518]], "relaxed_in": "r²SCAN+rVV10", "starting_structure": "a calculated one from the Alexandria database"}, "ground_state": {"method": "r²SCAN+rVV10", "program": "our DFT code", "energy_above_hull_meV_per_atom": 15, "magnetic_order": "none"}, "notes_on_the_results": {"notes": ["VASP then ran DD-RSH-CAM on six of the defect's structures and on the perfect cell, with the atoms held. Those are the states that were stable in r²SCAN or might become so, and the hybrid hasn't tested any other charge. The valence-band top is the perfect cell's highest level, moved by r²SCAN's step from its k-point to the true top, and the gap of 2.1 eV is DD-RSH-CAM's by our DFT code. These values leave out spin–orbit coupling, which hardly changes the ground state's gap. DD-RSH-CAM's share of exact exchange falls from 100% at short range to 16% at long range, which is the inverse of the crystal's electronic permittivity, and is half way between at 0.4 Å.", "As the Fermi level rises through the gap, the defect's charge goes from +2 to 0. (+2/0) lies 1.45 eV above the valence-band top and 0.66 eV below the conduction-band bottom. It takes more than one electron at once (negative U), and there the charge +1 lies 0.58 eV higher. No negative state was found to be stable in the gap.", "Counting from the valence-band top, the study from r²SCAN+rVV10's energies, in HSE06's gap of 1.7 eV, has (+2/0) at 0.88 eV. That puts (+2/0) 0.79 eV below HSE06's conduction-band bottom.", "At a charge of +2, its 3 nearest Cd (at first 2.53 Å away) move about 0.6 Å outwards, and its nearest Hg (at first 2.56 Å away) moves about 0.6 Å outwards. At a charge of 0, one Hg atom nearby moves 1.2 Å towards the site, and then has 3 S at 2.89 Å and 2 Cd at 2.91 to 2.95 Å."]}, "run_times": {"this_property": ["Our DFT code, r²SCAN DFPT permittivity and Born charges with their ground state (8 atoms, 108 k-points, 500-point k-mesh for the density and further k-points of its own for the field's response): 65 s on 4 vCPUs (AMD EPYC).", "Our DFT code, RPA@r²SCAN dielectric matrix at one q-point with its ground state (8 atoms, 4 k-points, 840 empty bands, 150 eV screening cutoff): 14 s on 16 vCPUs (AMD EPYC).", "Our DFT code, DD-RSH-CAM single point (8 atoms, 5×5×5 k-mesh): 38 s on 16 vCPUs (AMD EPYC).", "Our DFT code, r²SCAN single point, 2 runs (8 atoms): 5 s (54 k-points) and 10 s (256 k-points) on 4 vCPUs (AMD EPYC).", "Our DFT code, r²SCAN single point with band energies, 3 runs (8 atoms): from 6 s (5×5×5 k-mesh, bands at 4 k-points) to 8 s (54 k-points, bands at 19 k-points) on 4 vCPUs (AMD EPYC), summing to 21 s.", "Our DFT code, HSE06 single point (8 atoms, 5×5×5 k-mesh): 24 s on 16 vCPUs (AMD EPYC).", "Our DFT code, r²SCAN DFPT Γ-point phonons, permittivity and Born charges with their ground state (8 atoms, 108 k-points, 500-point k-mesh for the density and further k-points of its own for the field's response): 48 s on 16 vCPUs (AMD EPYC).", "pydefect, finite-size charge corrections, 24 runs: 1 to 3 s each on 4 vCPUs, summing to 59 s.", "Its runs, timed or not, include those on the perfect crystal, and the semilocal search for the defect's structures."]}}